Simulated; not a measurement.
{"formula": "FrRb2H3", "space_group": "P-3m1", "property": "refractive index and optical absorption", "method": {"name": "r²SCAN+rVV10 by independent particles, moved to HSE06's gap, without excitons, local fields, phonons or spin–orbit coupling", "program": "dft", "known_error": "In our tests on 54 crystals with direct gaps over 1.2 eV, it missed the refractive index measured below the gap by 3% on average, while Abbe numbers were about a quarter too high, and absorption near the edge was often only half the measured."}, "notes": ["The onsets share the error of HSE06's gap. In our tests on 150 semiconductors to which it gave 1 to 4 eV, HSE06 missed the measured gap by 0.3 eV on average, and was up to about 1 eV too narrow in ionic ones.", "The remaining notes are on the crystal's structure and ground state.", "Nearly all the compounds of Fr from which the hull is built are copies of like elements' compounds, so a missing competing phase is likelier than usual.", "The gap in r²SCAN+rVV10 is typically 20 to 30% too narrow, by our tests."], "values": {"refractive_index_at_long_wavelengths": 1.69, "electronic_permittivity": 2.87, "refractive_index_at_589_nm": 1.76, "birefringence_at_long_wavelengths": 0.003, "birefringence_at_589_nm": 0.006, "abbe_number": 14, "onset_of_direct_absorption_at_1_per_μm_eV": 3.29, "onset_above_band_gap_eV": 0.06, "onset_of_direct_absorption_at_10_per_μm_eV": 3.72, "direct_absorption_at_589_nm_per_μm": 0, "efficiency_of_an_ideal_solar_cell_0.5_μm_thick_by_direct_absorption_percent": 2.4}, "structure": {"cell": {"a": 4.307, "c": 10.609}, "sites": [["Fr", "1a", 0, 0, 0], ["Rb", "2d", "1/3", "2/3", 0.3414], ["H", "1b", 0, 0, 0.5], ["H", "2d", "1/3", "2/3", 0.8148]], "relaxed_in": "r²SCAN+rVV10", "starting_structure": "a guess, made by putting other elements into another crystal's structure, with its cell estimated from like compounds, by learned potentials and a fit to DFT's volumes"}, "ground_state": {"method": "r²SCAN+rVV10", "program": "dft", "energy_above_hull_meV_per_atom": 6, "magnetic_order": "none"}, "notes_on_the_results": {"notes": ["Every transition is moved up by 0.61 eV, which makes the least direct gap 3.23 eV, as in HSE06. That is also its band gap.", "The transition across r²SCAN+rVV10's least direct gap, at A, is allowed: its Kane energy 2|p|²/m is 1.60 eV, as a mean over polarisations (0.00 across c and 4.8 along c).", "Some polarisation reaches 1 per μm at 3.24 eV, and at 3.32 eV all of them do, a spread of 0.08 eV. By axis, it is first reached at 3.32 eV across c and 3.24 eV along c.", "Up to 10 eV, the mean ε₂, smoothed by 0.1 eV, has peaks of 2.2 at 5.4 eV, 2.5 at 6.5 eV, 2.6 at 7.9 eV and 1.3 at 9.4 eV."]}, "run_times": {"this_property": ["HSE06 single point with band energies (6 atoms, 81 k-points, bands at 4 k-points): 6 s on 16 vCPUs (AMD EPYC).", "r²SCAN+rVV10 single point with independent-particle optics, 2 runs (6 atoms, 144 k-points): 16 s (1 k-point for the optics, 14 empty bands) and 77 s (31 empty bands, k·p interpolation between the k-points) on 4 vCPUs (Intel Xeon).", "Together these used 7.8 vCPU-minutes."]}}